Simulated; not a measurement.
{"formula": "Zr2Fe3Ge", "space_group": "P6_3/mmc", "property": "magnetocrystalline anisotropy and orbital moments", "method": {"name": "r²SCAN with spin–orbit coupling, in the projected form, by second variation, summed by tetrahedra, without the spins' canting", "program": "dft", "known_error": "On 20 ferromagnetic metals in our tests, given their measured structures and orders, it had the measured easy direction for 16 and the anisotropy constant within a factor of two for 10, but another order can reverse its sign. r²SCAN has no unique form for spins that can tilt. On 60 random magnets with small cells, in the DFT code but with smearing, older PAW data and coarser k-meshes, the spin–orbit part in its multicollinear form, which we trust less, differed from the projected form's by a median of 21%, and had the other sign for 6."}, "notes": ["The anisotropy is for 0 K, and includes the dipolar energy. We haven't tested the orbital moments against measurements.", "The remaining notes are on the crystal's structure and ground state.", "r²SCAN puts the magnetic metals Cr, Fe and Co too low in energy beside many of their compounds, so one that has been made can seem unstable, most of all where that element is among its competing phases.", "r²SCAN can give a metal moments that are too large, or that the real one lacks, and can choose the wrong order."], "caution": "Some of these results are doubtful; see the notes after them.", "structure": {"cell": {"a": 5.016, "c": 8.313}, "sites": [["Zr", "4f", "1/3", "2/3", 0.0646], ["Fe", "6h", 0.8286, 0.6572, 0.25], ["Ge", "2a", 0, 0, 0]], "relaxed_in": "r²SCAN", "starting_structure": "a calculated one from the Materials Project"}, "values": {"anisotropy_constant_MJ_per_m3": -0.32, "anisotropy_energy_meV_per_magnetic_atom": -0.061, "easy_plane_at_right_angles_to": "c", "direction_is_clear_of_the_k_point_error": true, "field_that_turns_it_out_of_the_plane_T": 1.4, "spin_magnetisation_T": 0.59, "orbital_moments_μB": {"spins along c": {"Zr": -0.02, "Fe": 0.051}, "spins along a": {"Zr": -0.026, "Fe": 0.059}}}, "ground_state": {"method": "r²SCAN", "program": "dft", "energy_above_hull_meV_per_atom": 40, "magnetic_order": "ferrimagnetic"}, "notes_on_the_results": {"notes": ["Spin–orbit coupling is added to the collinear state by second variation. In r²SCAN the spin moments within atomic spheres are Zr −0.65, Fe 2.34 μB. The magnetic atoms are taken to be those of Fe.", "The spins lie in the plane at right angles to c. Along c they cost 0.061 meV per magnetic atom more, so K = −0.323 MJ/m³, to within about 0.007 from the k-points and how they are summed.", "In meV per magnetic atom, the energy along a less that along c is made of −0.011 from spin–orbit coupling in second variation with smearing, −0.002 from removing the smearing and −0.049 from the dipolar fields between the atoms (without a sample's shape). Half the change in each element's spin–orbit energy is Zr −0.047, Fe +0.040, Ge −0.004. That splits what two elements cause together equally between them, and would add up to the first part if second order were exact.", "Orbital moments are means over a site's atoms, projected on orthogonalised (Löwdin) atomic orbitals, in second variation, and positive where parallel to the atom's spin.", "As a magnet it has no easy axis, and so no magnetic hardness.", "The elements' parts nearly cancel, so second variation may be far off a self-consistent result.", "The dipolar part is summed over the spin density of the run without spin–orbit coupling. It leaves out each atom's field on itself, taking an atom to be all the points that lie nearest to it. With touching spheres as the atoms, it would be −0.047 meV per magnetic atom, in place of −0.049.", "In its projected form, r²SCAN sees the spin density only along the direction that is being tested, so a tilt of the spins away from that direction has no exchange field. Symmetry lets the spins cant when they lie along some of these directions. The projected form leaves out the energy of that canting, which can exceed the whole anisotropy, and reverse its sign.", "The finest k-mesh has 2,560 points. The directions' energies are summed on it by tetrahedra, which have no smearing but converge more slowly with the k-mesh. The density, the spin and orbital moments and the elements' shares have a Gaussian smearing of 0.1 eV. The PAW data and the cutoff, of 561 eV, are the defaults of the DFT code."]}, "run_times": {"this_property": ["r²SCAN single point (12 atoms, 320 k-points, spin-polarised): 20 s on 4 vCPUs (Intel Xeon).", "NumPy and SciPy, dipolar sum over the spin density: 6 s on 4 vCPUs (Intel Xeon).", "r²SCAN single point with force-theorem magnetic anisotropy, continued from the converged state (12 atoms, 320 k-points, 2,560-point k-mesh for the non-self-consistent bands, spin-polarised): 4.2 min on 4 vCPUs (Intel Xeon).", "Together these used 18 vCPU-minutes."]}}